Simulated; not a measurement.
{"formula": "Sc2PdAl8", "space_group": "P4/mmm", "property": "phonon-limited electrical resistivity", "method": {"name": "Harmonic phonons and their coupling to the electrons by linear response in r²SCAN, without spin–orbit coupling, and then the Boltzmann equation, whose result our own script scales to the converged plasma energy", "program": "dft", "known_error": "In our tests it gave 0.35 to 1.6 times the measured resistivities of 37 compounds, and typically 0.85 times."}, "notes": ["The mesh of phonons stands for a supercell 12 Å wide. The electrons' smearing of 0.4 eV, with which the phonons were calculated, can hide a weak charge-density wave. For the sums over the Fermi surface, the phonons and their coupling were interpolated onto a much denser mesh.", "The resistivity that is given without an axis is the inverse of the conductivity's mean over directions, the mean free path is a mean too, and the plasma energy a root mean square.", "In our tests on 20 superconductors, λ in r²SCAN was typically 1.5 times the value inferred from experiment."], "caution": "Some of these results are doubtful; see the notes after them.", "structure": {"cell": {"a": 4.173, "c": 10.821}, "sites": [["Sc", "2g", 0, 0, 0.3147], ["Pd", "1a", 0, 0, 0], ["Al", "2e", 0, 0.5, 0.5], ["Al", "2h", 0.5, 0.5, 0.3093], ["Al", "4i", 0, 0.5, 0.1311]], "relaxed_in": "r²SCAN", "starting_structure": "a calculated one from the Alexandria database"}, "values": {"resistivity_300K_microohm_cm": 11, "resistivity_by_axis_300K_microohm_cm": {"a": 8.9, "c": 25}, "resistivity_rise_300K_percent_per_K": 0.4, "resistivity_77K_microohm_cm": 1.1, "resistivity_of_8nm_wire_along_best_of_three_axes_300K_microohm_cm": 21, "current_weighted_mean_free_path_300K_nm": 14, "drude_lifetime_300K_fs": 18, "electronic_thermal_conductivity_by_wiedemann_franz_300K_W_per_m_K": 65, "plasma_energy_eV": 4.9, "plasma_energy_by_axis_eV": {"a": 5.6, "c": 3.2}, "root_mean_square_fermi_speed_1e6_m_per_s": 0.74, "states_of_both_spins_at_fermi_level_per_eV_per_atom": 0.29, "electron_phonon_coupling_lambda": 0.25, "transport_electron_phonon_coupling": 0.26, "phonon_energy_below_which_half_of_the_transport_coupling_lies_meV": 27, "phonon_energy_below_which_half_of_the_resistivity_at_77K_lies_meV": 22}, "ground_state": {"method": "r²SCAN", "program": "dft", "energy_above_hull_meV_per_atom": 11, "magnetic_order": "none"}, "notes_on_the_results": {"notes": ["In μΩ cm, the resistivity is 1207 times the transport coupling, λ_tr, over the square of the plasma energy in eV, times 0.90 for how fully 300 K excites the phonons, and times 0.98 for the rest: the current favours the states that scatter least, and the bands change within kT of the Fermi level. The rise with temperature and the value at 77 K are by Ziman's formula, which at 77 K lay 10 to 80% above the full Boltzmann equation in our tests.", "The wire is a square one along a, the best of three directions at right angles, whose walls scatter every electron diffusely. Wires in other directions may differ: in our two tests on cubic metals, they gave up to 7% more in NiAl, and about twice as much in ReO₃.", "The mean free path isn't scaled to the converged plasma energy, and its convergence with the mesh for the Fermi surface wasn't checked. With an eighth of the points on the mesh for the Fermi surface, the resistivity comes out within 1%, and the wire's differs by under 1%. The full mesh's density of states is within 3% of the converged one. The phonons' own mesh wasn't refined. At q = (0, 0, 0.5), q = (0.5, 0, 0.5) and q = (0.5, 0.5, 0.5) in the reciprocal axes of the cell that is given, where a distortion would double the primitive cell, the phonons are merely interpolated, so an instability there could be missed."]}, "run_times": {"this_property": ["r²SCAN single point, 2 runs (11 atoms): 5 s (64 k-points) and 10 s (432 k-points) on 4 vCPUs (Intel Xeon).", "r²SCAN relaxation (11 atoms, 196 k-points, 4 steps): 9 s on 16 vCPUs (Intel Xeon).", "r²SCAN DFPT electron–phonon coupling with its ground state, Boltzmann resistivity and Eliashberg equations (11 atoms, 216 k-points, 8-point q-mesh, 4,096-point fine k- and q-mesh): 22 min on 60 vCPUs (Intel Xeon).", "Together these used 22 vCPU-hours."]}}